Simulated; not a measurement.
{"formula": "Eu2VO4", "space_group": "C2/m", "property": "Bader charges", "method": {"name": "r²SCAN+U (U = 1 eV on V), with Bader's analysis of the density", "program": "our DFT code", "known_error": "In our tests on over 100 crystals, our DFT code's and VASP's mean charges of an element differed by 0.01 e in the median, and by about 0.3 e at most, in perchlorates, where our DFT code's match a calculation with all the electrons."}, "notes": ["Sites are numbered by element in the order of the structure's list, and are given only where an element's atoms differ by 0.05 e or more.", "A Bader charge is not an oxidation state: in a salt it's usually smaller, and in an alloy it also counts how the atoms share the space.", "Our own script averages the atoms' charges, and gives any maximum of the density on a bond between two like atoms of a non-metal or metalloid to those atoms.", "Electrons between the atoms, as in an electride, count as an atom's unless the density has a maximum there.", "The remaining notes are on the crystal's structure and ground state.", "r²SCAN can make the volume of a compound of divalent Eu 5% too small.", "r²SCAN+U can choose the wrong magnetic order, or give one to a crystal that really has none.", "With a U, an order of the d orbitals can distort a crystal far more than it really does."], "caution": "The crystal's structure or ground state is in some doubt; see the notes after the results.", "values": {"mean_charges_e": {"Eu": 1.75, "V": 1.99, "O": -1.37}, "charges_of_unlike_sites_e": {"O1": -1.31, "O2": -1.34, "O3": -1.42}, "mean_basin_volumes_Å3": {"Eu": 16.5, "V": 7.1, "O": 12.6}}, "structure": {"cell": {"a": 13.006, "b": 3.769, "c": 3.855, "beta": 106.98}, "sites": [["Eu", "4i", 0.3555, 0, 0.3544], ["V", "2a", 0, 0, 0], ["O", "2b", 0, 0.5, 0], ["O", "2c", 0, 0, 0.5], ["O", "4i", 0.1677, 0, 0.1689]], "relaxed_in": "r²SCAN+U (U = 1 eV on V)", "starting_structure": "a measured one from the Crystallography Open Database"}, "ground_state": {"method": "r²SCAN+U", "program": "our DFT code", "energy_above_hull_meV_per_atom": 0, "magnetic_order": "ferromagnetic", "kind_of_order_is_decided_in_this_method": false}, "notes_on_the_results": {"notes": ["The remaining notes are on the crystal's structure and ground state.", "The crystal's structure is within 0.1 Å of space group I4/mmm.", "The crystal's relaxation began in space group I4/mmm with 7 atoms in the primitive cell, and didn't keep that symmetry.", "Learned potentials relaxed some other structures of this formula and put them higher, and DFT didn't calculate them, so one may still be lower.", "The lowest calculated mixture of competing phases rests on the fitted energy of V, with which that metal's compounds are usually off by 0.1 eV for each of its atoms, and seldom by over 0.3. Alloys and other metal-rich compounds of V are left out in r²SCAN+U, and one of them might lower the mixture.", "The magnetic order is undecided, since an order that lay near or below parallel spins in rougher runs has no final run on this structure.", "Relaxing the crystal in its magnetic order failed or led to another order, so its structure is not its own minimum.", "r²SCAN puts europium's filled 4f states too high, which often closes a gap, and then makes its magnetic order unreliable. In that functional the crystal's electrons nearly fill whole bands, so the real one may well be a semiconductor."]}, "run_times": {"this_property": ["Our DFT code, r²SCAN+U single point with Bader charges (14 atoms, 588 k-points, spin-polarised): 83 s on 16 vCPUs (AMD EPYC)."]}}